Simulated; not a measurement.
{"formula": "CdSiAsP", "space_group": "Cc", "property": "refractive index and optical absorption", "method": {"name": "r²SCAN by independent particles, moved to HSE06's gap, without excitons, local fields, phonons or spin–orbit coupling", "program": "dft", "known_error": "In our tests on 54 crystals with direct gaps over 1.2 eV, it missed the refractive index measured below the gap by 3% on average, while Abbe numbers were about a quarter too high, and absorption near the edge was often only half the measured."}, "notes": ["The onsets share the error of HSE06's gap. In our tests on 150 semiconductors to which it gave 1 to 4 eV, HSE06 missed the measured gap by 0.3 eV on average, and was up to about 1 eV too narrow in ionic ones.", "The remaining notes are on the crystal's structure and ground state.", "The gap in r²SCAN is typically 20 to 30% too narrow, by our tests."], "caution": "Some of these results are doubtful; see the notes after them.", "values": {"refractive_index_at_long_wavelengths": 3.15, "electronic_permittivity": 9.9, "refractive_index_at_589_nm": 3.65, "refractive_index_at_589_nm_by_polarisation": {"at 24° from c": 3.61, "along b": 3.63, "at 61° from a": 3.71}, "birefringence_at_long_wavelengths": 0.05, "birefringence_at_589_nm": 0.097, "abbe_number": null, "onset_of_direct_absorption_at_1_per_μm_eV": 2.35, "onset_above_band_gap_eV": 0.53, "onset_of_direct_absorption_at_10_per_μm_eV": 2.78, "direct_absorption_at_589_nm_per_μm": 0.23, "efficiency_of_an_ideal_solar_cell_0.5_μm_thick_by_direct_absorption_percent": 13.5}, "structure": {"cell": {"a": 8.217, "b": 8.213, "c": 6.694, "beta": 127.05}, "sites": [["Cd", "4a", 0, 0.1332, 0], ["Si", "4a", 0.0128, 0.38, 0.5], ["As", "4a", 0.1545, 0.1443, 0.7493], ["P", "4a", 0.1121, 0.3991, 0.251]], "relaxed_in": "r²SCAN", "starting_structure": "a calculated one from the Open Quantum Materials Database"}, "ground_state": {"method": "r²SCAN", "program": "dft", "energy_above_hull_meV_per_atom": 3, "magnetic_order": "none"}, "notes_on_the_results": {"notes": ["Every transition is moved up by 0.35 eV, which makes the least direct gap 1.82 eV, as in HSE06. That is also its band gap.", "The transition across r²SCAN's least direct gap, at Γ, is forbidden or nearly so: its Kane energy 2|p|²/m is under 0.01 eV. The first transition at that point whose mean Kane energy is 1 eV or more lies 0.27 eV higher.", "Direct absorption that is under 1 per μm, but can still matter in a thick piece, begins at the least direct gap of 1.82 eV.", "Some polarisation reaches 1 per μm at 2.13 eV, and at 2.45 eV all of them do, a spread of 0.33 eV. The first polarisation lies at 53° from c and the last at 21° from a, 85° apart.", "Up to 9 eV, the mean ε₂, smoothed, has peaks of 16 at 3.4 eV and 17 at 4.1 eV.", "Light of 589 nm lies above the direct gap, so the index there is the real part of a complex one, which we haven't tested and which can change fast with the wavelength. The mean index rises by 0.5964 from 656 to 486 nm, for an Abbe number of 4.5, which doesn't count, since the crystal absorbs at or near those wavelengths.", "Sunlight (AM1.5G) offers 19.2 mA/cm² above the band gap of 1.82 eV, of which a film 500 nm thick on a mirror, with no reflection at its front, absorbs 9.8. With only the radiative loss of a perfect absorber with that gap, a film's efficiency would be 13.5%."]}, "run_times": {"this_property": ["HSE06 single point with band energies (8 atoms, 80 k-points, bands at 4 k-points): 30 s on 16 vCPUs (AMD EPYC).", "r²SCAN single point with independent-particle optics, 2 runs (8 atoms, 100 k-points): 18 s (1 k-point for the optics, 13 empty bands) and 4.9 min (35 empty bands) on 4 vCPUs (AMD EPYC).", "Together these used 29 vCPU-minutes."]}}